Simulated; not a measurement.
{"formula": "BaTi2F11", "space_group": "Ima2", "property": "refractive index and optical absorption", "method": {"name": "r²SCAN by independent particles, moved to HSE06's gap, without excitons, local fields, phonons or spin–orbit coupling", "program": "dft", "known_error": "We have no test on magnets, and in our tests on 54 other crystals with direct gaps over 1.2 eV, it missed the refractive index measured below the gap by 3% on average."}, "notes": ["The onsets share the error of HSE06's gap. We have no test on such magnets, and in our tests on 44 magnetic insulators of 3d metals HSE06 missed the measured gap by 0.7 eV on average.", "Coordinates of k are in the reciprocal axes of the conventional cell.", "The remaining notes are on the crystal's structure and ground state.", "Where the moments lie on non-metals, the gap in r²SCAN can be far narrower than a hybrid functional's.", "r²SCAN can choose the wrong magnetic order, or give one to a crystal that really has none."], "caution": "Some of these results are doubtful; see the notes after them.", "structure": {"cell": {"a": 11.395, "b": 7.898, "c": 10.903}, "sites": [["Ba", "4a", 0, 0, 0], ["Ti", "4b", 0.25, 0.1777, 0.2811], ["Ti", "4b", 0.25, 0.6988, 0.2274], ["F", "4b", 0.25, 0.0557, 0.7336], ["F", "4b", 0.25, 0.5471, 0.0748], ["F", "4b", 0.25, 0.5482, 0.8175], ["F", "8c", 0.1368, 0.1653, 0.1614], ["F", "8c", 0.1373, 0.2421, 0.8878], ["F", "8c", 0.1363, 0.6698, 0.346], ["F", "8c", 0.1363, 0.6926, 0.6374]], "relaxed_in": "r²SCAN", "starting_structure": "a calculated one from the Alexandria database"}, "values": {"refractive_index_at_long_wavelengths": 1.52, "electronic_permittivity": 2.3, "refractive_index_at_589_nm": 1.54, "refractive_index_at_589_nm_by_polarisation": {"along a": 1.52, "along b": 1.5, "along c": 1.61}, "birefringence_at_long_wavelengths": 0.1, "birefringence_at_589_nm": 0.114, "abbe_number": 24, "onset_of_direct_absorption_at_1_per_μm_eV": 3.63, "onset_above_band_gap_eV": 0.51, "onset_of_direct_absorption_at_10_per_μm_eV": 3.97, "direct_absorption_at_589_nm_per_μm": 0, "efficiency_of_an_ideal_solar_cell_0.5_μm_thick_by_direct_absorption_percent": 1.3}, "ground_state": {"method": "r²SCAN", "program": "dft", "energy_above_hull_meV_per_atom": 84, "magnetic_order": "ferromagnetic", "kind_of_order_is_decided_in_this_method": false}, "notes_on_the_results": {"notes": ["Every transition is moved up by 1.74 eV, which makes the least direct gap 3.13 eV, as in HSE06. That is also its band gap.", "The transition across r²SCAN's least direct gap, at the zone-boundary point k = (1, 0, 0), is forbidden or nearly so: its Kane energy 2|p|²/m is under 0.01 eV. No transition at that point up to 3.0 eV higher has a mean Kane energy of 1 eV.", "Direct absorption that is under 1 per μm, but can still matter in a thick piece, begins at the least direct gap of 3.13 eV.", "Some polarisation reaches 1 per μm at 3.40 eV, and at 3.67 eV all of them do, a spread of 0.27 eV. By axis, it is first reached at 3.40 eV along a, 3.64 eV along b and 3.67 eV along c. In between, the strongest absorption falls back to 0.66 per μm, at 3.60 eV.", "Up to 10 eV, the mean ε₂, smoothed by 0.1 eV, has peaks of 0.75 at 4.0 eV, 0.77 at 4.5 eV, 0.37 at 6.4 eV and 4.5 at 7.8 eV.", "Sunlight (AM1.5G) offers 1.3 mA/cm² above the band gap of 3.13 eV, of which a film 500 nm thick on a mirror, with no reflection at its front, absorbs 0.5. With only the radiative loss of a perfect absorber with that gap, a film's efficiency would be 1.3%. That is as uncertain as the absorption near the edge.", "The shift exceeds the gap that it corrects, so the strength of the absorption near the edge is uncertain. Where that absorption is strong, the index is uncertain too, even at long wavelengths. In a magnet one shift for all transitions is crude, and those within an ion's own shell, which colour many such crystals, are missing.", "The remaining notes are on the crystal's structure and ground state.", "The magnetic order is undecided, since the lowest states are too close to rank with confidence."]}, "run_times": {"this_property": ["HSE06 single point with band energies (28 atoms, 3×3×3 k-mesh, bands at 5 k-points, spin-polarised): 1.9 min on 16 vCPUs (AMD EPYC).", "r²SCAN single point with independent-particle optics (28 atoms, 96 k-points, 48-point k-mesh for the optics, 240 bands, k·p interpolation between the k-points, spin-polarised): 2.1 min on 16 vCPUs (AMD EPYC).", "r²SCAN single point with independent-particle optics (28 atoms, 96 k-points, 1 k-point for the optics, 68 empty bands, spin-polarised): 98 s on 16 vCPUs (AMD EPYC).", "Together these used 89 vCPU-minutes."]}}